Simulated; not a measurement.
{"formula": "Na2GaPuBr6", "space_group": "R3", "property": "relaxed structure and formation energy", "method": {"name": "r²SCAN+U (U = 1 eV on Pu)", "program": "dft", "known_error": "On 18 oxides and halides of Np and Pu in our tests, each left out of the fit of its elements' energies, it missed measured formation enthalpies by 0.04 eV per atom on average, but, partly against estimated enthalpies, it put some halides 0.05 to 0.27 too low."}, "notes": ["A learned potential took the relaxation's first steps, and DFT finished it. No distortion of lower symmetry was looked for, except any that an order of spins or orbitals brings, so the crystal may be unstable against one.", "The values with spin–orbit coupling rest on a further run, with no atom moved and the spins started along c. All the others leave it out.", "The hull is built from a list of measured and predicted phases of these elements, in the same method. Most of those were relaxed by a learned potential and then loosely by DFT, which in a few left the potential's cell as it was.", "The energies of the metals with a U, and of O₂, F₂ and Cl₂, each have a shift that is fitted to measured formation enthalpies.", "The density takes Pu's mass number as 244.", "A label such as Na1 counts that element's sites, in the structure's order.", "Our list of phases has no other structure of this formula, so none was compared.", "The moments on plutonium are the spins alone, without the orbital moment, which opposes the spin and is usually as large or larger. The real moments on plutonium, and their order, may be quite different, or they may vanish. With five 5f electrons plutonium's real moment is about 1 μB at most, and with six it is zero, so a larger spin here doesn't mean a larger real moment.", "Plutonium has no stable isotope, so this crystal is radioactive.", "The formation energy isn't corrected for spin–orbit coupling.", "In our tests on NpO₂ and PuO₂, the gap in r²SCAN+U was 0.9 to 1.4 eV too narrow (against the measured gaps in McCleskey et al., J. Appl. Phys. 113, 013515, 2013).", "r²SCAN+U can choose the wrong magnetic order, or give one to a crystal that really has none."], "caution": "Some of these results are doubtful; see the notes after them.", "structure": {"cell": {"a": 7.47, "c": 20.446}, "sites": [["Na", "3a", 0, 0, 0], ["Na", "3a", 0, 0, 0.4898], ["Ga", "3a", 0, 0, 0.1943], ["Pu", "3a", 0, 0, 0.6831], ["Br", "9b", 0.0214, 0.7115, 0.5925], ["Br", "9b", 0.0181, 0.3395, 0.7558]], "relaxed_in": "r²SCAN+U (U = 1 eV on Pu)", "before_relaxation": {"source": "a calculated one from the Alexandria database", "space_group": "R3", "cell": {"a": 7.516, "c": 20.789}, "sites": [["Na", "3a", 0, 0, 0], ["Na", "3a", 0, 0, 0.4906], ["Ga", "3a", 0, 0, 0.1935], ["Pu", "3a", 0, 0, 0.6838], ["Br", "9b", 0.0133, 0.7098, 0.5947], ["Br", "9b", 0.0217, 0.3352, 0.7577]]}}, "values": {"formation_energy_eV_per_atom": -1.606, "energy_above_hull_meV_per_atom": 51, "band_gap_eV": 1.8, "gap_is_direct": false, "least_direct_gap_eV": 1.83, "density_g_per_cm3": 4.23, "volume_Å3_per_atom": 32.93, "magnetic_order": "ferromagnetic", "kind_of_order_is_decided_in_this_method": false, "net_moment_μB_per_formula_unit": 5.0, "band_gap_with_spin_orbit_eV": 1.79, "dimensions_of_bonding": 3, "is_polar": true, "nearest_neighbours_Å": {"Pu–Br": 2.88, "Na–Br": 2.94, "Ga–Br": 3.05}, "neighbours": {"Na1": "6 Br (3 at 2.94 and 3 at 3.01 Å) [NaBr₆ octahedron, angles 84 to 96°]", "Na2": "6 Br (3 at 2.94 and 3 at 3.07 Å) [NaBr₆ octahedron, angles 78 to 100°]", "Ga": "6 Br (3 at 3.05 and 3 at 3.22 Å) [GaBr₆ octahedron, angles 80 to 102°]", "Pu": "6 Br (3 at 2.88 and 3 at 2.91 Å) [PuBr₆ octahedron, angles 84 to 96°]", "Br1": "1 Pu at 2.91 Å, 2 Na at 2.94 and 3.07 Å and 1 Ga at 3.05 Å", "Br2": "1 Pu at 2.88 Å, 2 Na at 2.94 and 3.01 Å and 1 Ga at 3.22 Å"}, "shortest_distances_of_other_pairs_Å": {"Na–Pu": 3.95, "Na–Ga": 3.97}, "lowest_mixture_of_other_formulas": [{"formula": "PuBr3", "space_group": "C2/m", "share_of_atoms": 0.4, "formation_energy_eV_per_atom": -1.983, "structure_is_from": "the Materials Project"}, {"formula": "NaBr", "space_group": "Fm-3m", "share_of_atoms": 0.3, "formation_energy_eV_per_atom": -1.807, "structure_is_from": "the Materials Project"}, {"formula": "NaGaBr3", "space_group": "P2_1/m", "share_of_atoms": 0.25, "formation_energy_eV_per_atom": -1.286, "structure_is_by_analogy": true}, {"formula": "Ga", "share_of_atoms": 0.05}], "energy_above_that_mixture_meV_per_atom": 51}, "notes_on_the_results": {"notes": ["Through its 6 Br, Na1 shares a face with 1 Ga, edges with 3 Pu, and corners with 6 Na (Na–Br–Na 129 to 139°) and 3 Ga. Through its 6 Br, Na2 shares a face with 1 Pu, edges with 3 Ga, and corners with 6 Na (Na–Br–Na 129 to 139°) and 3 Pu. Through its 6 Br, Ga shares a face with 1 Na, edges with 3 Na, and corners with 3 Na and 6 Pu. Through its 6 Br, Pu shares a face with 1 Na, edges with 3 Na, and corners with 3 Na and 6 Ga.", "The formation energy is relative to bcc Na, α-Ga, Pu's fitted energy and solid Br₂.", "The magnetic order is undecided, since the lowest states are too close to rank with confidence. The spins lie 7.5 Å or more apart and hardly couple, so they would be paramagnetic at all but the lowest temperatures.", "The gap depends on the order: in r²SCAN+U and on the same k-points, another state, with opposed spins and no net moment, has a gap that is 0.10 eV wider.", "An order of the f orbitals shifts atoms by up to 0.03 Å, which is averaged out in the structure that is given. Before that averaging, Pu has 6 Br (2 at 2.88, 3 at 2.90 and 1 at 2.92 Å).", "Occupations of the f shells' natural orbitals, out of 1 for each spin, with U = 1 eV on Pu: Pu, majority 1.00 × 2, 0.99 × 3, 0.07 × 2 and minority 0.04 × 2, 0.03, 0.01 × 3, 0.00. These 5f orbitals are found without spin–orbit coupling, which would mix them, so the real states are combinations of them.", "The electrons with a U may settle in several states, and this is the lowest that a search found in this cell. The orbitals with a U have less symmetry than the starting structure, and the atoms were free to follow.", "The band gap is indirect, from the zone-boundary point k = (0, 0, 1.5) to the zone-boundary point k = (0, 0.5, 1). Both edges of the gap belong to the majority spin. The least direct gap within one spin lies at the zone-boundary point k = (0.5, 0, 0.5). Here k is in the reciprocal axes of the conventional cell."]}, "run_times": {"relaxation_and_ground_state": ["The learned potential PET-OMat, first guess at the structure, which DFT may not use (10 atoms): 12 s on 4 vCPUs (AMD EPYC).", "r²SCAN+U single point, 14 runs (10 atoms, spin-polarised): from 32 s (3×3×3 k-mesh, light settings) to 5.2 min (3×3×3 k-mesh) on 4 vCPUs (Intel Xeon), summing to 20 min.", "r²SCAN+U single point, 7 runs (20 atoms, 18 k-points, spin-polarised, light settings): 17 to 58 s each on 16 vCPUs (Intel Xeon), summing to 3.3 min.", "r²SCAN+U search for the lowest filling of the orbitals, 3 runs (10 atoms, spin-polarised, light settings): from 28 s (8 k-points) to 3.0 min (2×2×2 k-mesh) on 4 vCPUs (Intel Xeon), summing to 5.2 min.", "r²SCAN+U relaxation, 6 runs (spin-polarised): from 2.1 min (10 atoms, 3×3×3 k-mesh, 4 steps) to 7.8 min (20 atoms, 72 k-points, 2 steps) on 16 vCPUs (Intel Xeon), summing to 26 min.", "r²SCAN+U single point with band energies, 3 runs (10 atoms, spin-polarised): from 38 s (3×3×3 k-mesh, bands at 17 k-points) to 3.4 min (144 k-points, bands at 126 k-points) on 16 vCPUs (Intel Xeon), summing to 6.2 min.", "r²SCAN+U+SOC single point with band energies (10 atoms, 3×3×3 k-mesh, bands at 17 k-points): 2.9 min on 16 vCPUs (Intel Xeon).", "Together these used 12 vCPU-hours."]}}